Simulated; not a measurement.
{"subject": "A step of wet etching: the Sn–O bond of Sn(OH)₃–OSn(OH)₂CH₃, attacked in water by HF, with 3 further water molecules", "context": "The cluster is a free molecule that stands for one site of a tin-oxo resist, with no lattice to hold it. A metal starts with at most four neighbours here, fewer than it has in many solids, and so may react far more easily than its film. Its levels include its uptake of water, which is taken to be fast, so they aren't like for like with a nonmetal's. It can take up only the case's own few waters, which it shares with any second metal, so it may still have too few. The etchant is met in dilute HF. Clusters and etchants are crossed systematically, so this needn't be a workable etch, and one step's rate isn't a film's etch rate.", "cluster_smiles": "[CH3][Sn]([OH])([OH])[O:2][Sn:1]([OH])([OH])[OH]", "etchant_smiles": "[FH:3]", "numbered_atoms": "1 is the centre, 2 leaves it, and 3 or an atom like it attacks. Protons on N, O, S and halogens are free to move, so the names are of the starting forms.", "total_charge": 0, "method": {"search": "A learned potential (OrbMol-v2), with a correction for the solvent that we fitted to DFT, searched at random for the complexes, intermediates and saddles, with protons passing directly or by way of the other molecules. It kept only paths on which the named etchant breaks the named bond, though a water may bind the centre too, and which leave the cluster's other bonds whole. So an attack by another of the molecules, on another bond or on a capping group may be faster. It also left out structures with a further bridge to a metal, which can be much lower. Most of that search ran on a quicker network that we taught to copy the potential, which then refined the lowest. A second search tried more of the waters on each metal, and other ways of sharing them and their protons, at the minima and saddles of the likelier paths, and a third did so again at those that then seemed to decide the barrier. DFT converged those that seemed clearly lower, and ωB97M-V chose among them. B3LYP-D4 binds each of a metal's ligands about 10 kJ/mol more weakly than ωB97M-V. That, and its liking for H₃O⁺, were then allowed for in choosing those forms, the paths and the side wells. All structures are closed shells, so no path by way of radicals, or of the solid's own electrons and holes, was searched.", "structures_and_vibrations": "B3LYP-D4 in PySCF, in a C-PCM continuum of water with SMD's radii (but at least 2 Å for metals), then converged the lowest candidates, followed each saddle downhill to both its ends by relaxations in short steps, and gave the vibrations, by differences of its forces. Its basis is def2-SVP on H to F, and def2-TZVP on heavier atoms without the main groups' f functions, with diffuse functions on N, chalcogens and halogens. Every structure, vibration and energy here is from DFT or beyond. ", "energies": "Final energies are single points by PySCF, in the def2-TZVPD basis with density fitting, in SMD's continuum of water at 25 °C, with SMD18's radii for Br and I and at least 2 Å for each metal. Elements past Kr have def2's scalar-relativistic core potentials, and there is no other relativity, no spin–orbit coupling and no counterpoise correction. The second continuum is C-PCM, with 1.2 times the van der Waals radii (1.32 Å for H, and at least 2.4 Å for metals) and no surface tensions. The values in a vacuum are on the same structures. There most ions with two or more negative charges don't bind their last electrons, which only the basis holds in. CCSD(T) is a composite estimate of its basis limit in a vacuum, with ωB97M-V's solvation energy added: Hartree–Fock in quadruple zeta, MP2's correlation extrapolated from triple and quadruple zeta (both by PySCF), and Psi4's DLPNO-CCSD(T) less its local MP2 in triple zeta, with its normal cut-offs, but for a tight one on pairs and looser ones on triples. The bases are jun-cc-pV(n+d)Z for H, B to F and Al to Cl, cc-pwCVnZ for the d block, and aug-cc-pwCVnZ less its highest diffuse shell for the heavier p block, with core potentials from Cu on. The d block's outer cores and the heavier p block's d shells are correlated, and other cores are frozen. On 14 small reactions of ours, the local approximation was 0.014 eV (0.6% of their mean size) from canonical CCSD(T) on average, and at most 0.04 eV (3%), and bound every complex a little too weakly.", "charges_and_bond_orders": "Charges, Wiberg's bond orders (both in intrinsic atomic orbitals) and frontier levels are ωB97M-V's in SMD. Atoms are numbered by their lines in that point's own structure, and angles are in degrees.", "free_energies": "A free energy adds to each method's energy the zero-point and thermal terms of a rigid rotor and harmonic oscillator, with Grimme's free-rotor entropy for soft modes, at 1 mol/L. Each state is the lowest arrangement that was found for it, with no symmetry number or entropy of conformers, so values are for one bond. Changes of conformer and of hydrogen bonds, the moves of protons away from an intermediate's centre or within the reactants' and products' complexes, and a metal's uptake of water are all taken to be fast.", "barriers_and_rates": "The barrier is the largest rise in free energy along the path, from the separate reactants, their complex, or any intermediate that is reached before that rise's top. B3LYP-D4, with estimated thermal terms, judges which minima off the path are so reached. But where such a minimum seemed deep enough to raise the barrier, and its way in lay within about 30 kJ/mol of that top, ωB97M-V at 25 °C settles it for all methods. Every method's barrier is along the path that is lowest by ωB97M-V, which needn't be its own lowest. Rates are Eyring's, with no tunnelling or recrossing. The continuum is that of pure water at 25 °C at every temperature, which is a rough stand-in for a hot or concentrated bath, and its own entropy is counted in the energy. Bringing molecules together costs a gas's entropy here, so a barrier from the separate reactants probably grows too fast with temperature, by roughly 15 kJ/mol in 100 K, and these rates give no reliable activation energy."}, "known_errors": "These calculations missed their check against measurements, in every method. On 31 measured rates of molecules in water, ωB97M-V's barriers are 13 kJ/mol (17%) off on average, which is over a hundredfold in rate. It orders 49 of 53 clearly different pairs of molecules' rates rightly, but its differences are about as far off as the measured ones are large. Against 19 etch rates of Si, Ge and their compounds, each taken as one site's barrier, it's 27 kJ/mol (30%) off, and orders only 16 of 21 clear pairs rightly, so it doesn't predict selectivities. Its 22 activation energies are 30 kJ/mol (51%) too low on average. No molecule tested an oxidation, fluoride's attack on Si, or any bond of Si or Ge but Si–O, and nothing tested HfO₂, ZrO₂, a low-k film or any III–V compound but AlN. For metals, ωB97M-V's barriers are 15 kJ/mol (29%) too low on average for eight exchanges on dissolved Al and Ga. Against nine etch rates of metals' oxides they are 44 (54%) too low, and order only 8 of 14 clear pairs rightly. In our own tests, three new searches in place of the one, with an earlier and less thorough way of following them up, moved 102 barriers by 4 kJ/mol (6%) on average, 13 of them by over 10, and by at most 26. Converging and vibrating the structures again in a triple-zeta basis on every atom moved 21 smaller cases' barriers by 1.2 kJ/mol (1.4%) on average, and by at most 4. The forces leave out the grid's response. Adding it, on a finer grid, moved 34 structures' free energies by 0.3 kJ/mol on average (0.4% of a typical barrier), and by at most 3.", "separate_reactants": {"about": "The zero of every level is the cluster alone at 1 mol/L, and the etchant together with its waters at 1 mol/L, each in the continuum. Its metal has taken up no more water there, so the other levels include any that it then binds.", "cluster": {"centre": "Sn6", "centre's_charge": 2.01, "centre's_neighbours": [{"atoms": "Sn6–O5", "group": "O(Sn), which leaves", "length_ang": 1.967, "bond_order": 0.71, "charge": -1.04, "hydrogen_bonds_accepted": 0}, {"atoms": "Sn6–O7", "group": "OH", "length_ang": 1.985, "bond_order": 0.7, "charge": -0.94, "hydrogen_bonds_accepted": 0, "angle_from_the_leaving_atom": 109}, {"atoms": "Sn6–O8", "group": "OH", "length_ang": 1.983, "bond_order": 0.7, "charge": -0.92, "hydrogen_bonds_accepted": 0, "angle_from_the_leaving_atom": 112}, {"atoms": "Sn6–O9", "group": "OH", "length_ang": 1.981, "bond_order": 0.7, "charge": -0.92, "hydrogen_bonds_accepted": 0, "angle_from_the_leaving_atom": 113}], "highest_filled_eV": -10.834, "lowest_empty_eV": -0.258}, "etchant_with_its_waters": {"molecules": "HF + 3 H₂O", "highest_filled_eV": -11.694}}, "mechanism": "binding first: the metal takes a new group, beside its waters or in place of one, and the bond breaks afterwards", "lowest_path_found": [{"point": "the reactants' complex", "molecules": "Sn₂CH₁₅O₉⁺ + F⁻", "free_energy_at_25_C_kJ_per_mol": {"ωB97M-V": -52.0, "PBE0-D3(BJ)": -38.0, "r²SCAN-D4": -63.2, "LC-ωPBE-D3(BJ)": -46.3, "ωB97M-V in C-PCM": -57.1}, "energy_without_thermal_terms_by_ωB97M-V_kJ_per_mol": -132.6, "centre": "Sn6", "centre's_charge": 1.93, "centre's_neighbours": [{"atoms": "Sn6–O5", "group": "O(Sn), which leaves", "length_ang": 2.018, "bond_order": 0.59, "charge": -1.05, "hydrogen_bonds_accepted": 0}, {"atoms": "Sn6–O7", "group": "OH", "length_ang": 2.024, "bond_order": 0.61, "charge": -0.96, "hydrogen_bonds_accepted": 0, "angle_from_the_leaving_atom": 169}, {"atoms": "Sn6–O8", "group": "OH₂", "length_ang": 2.278, "bond_order": 0.3, "charge": -0.75, "hydrogen_bonds_accepted": 0, "angle_from_the_leaving_atom": 89}, {"atoms": "Sn6–O9", "group": "OH", "length_ang": 2.068, "bond_order": 0.51, "charge": -0.9, "hydrogen_bonds_accepted": 1, "angle_from_the_leaving_atom": 91}, {"atoms": "Sn6–O11", "group": "OH", "length_ang": 2.026, "bond_order": 0.6, "charge": -0.97, "hydrogen_bonds_accepted": 0, "angle_from_the_leaving_atom": 95}, {"atoms": "Sn6–O12", "group": "OH₂", "length_ang": 2.268, "bond_order": 0.29, "charge": -0.73, "hydrogen_bonds_accepted": 0, "angle_from_the_leaving_atom": 83}]}, {"point": "saddle 1", "what": "Between the two ends of its descents, Sn6–F10 forms and H18 moves from F10 to O4.", "unstable_mode_per_cm": "68i", "that_mode_mostly_changes": ["Sn6–F10"], "free_energy_at_25_C_kJ_per_mol": {"ωB97M-V": -19.6, "PBE0-D3(BJ)": -1.4, "r²SCAN-D4": -26.7, "LC-ωPBE-D3(BJ)": -13.7, "ωB97M-V in C-PCM": -27.3}, "energy_without_thermal_terms_by_ωB97M-V_kJ_per_mol": -82.4, "centre": "Sn6", "centre's_charge": 1.97, "centre's_neighbours": [{"atoms": "Sn6–O5", "group": "OH(Sn), which leaves", "length_ang": 2.158, "bond_order": 0.38, "charge": -0.84, "hydrogen_bonds_accepted": 0}, {"atoms": "Sn6–O7", "group": "OH", "length_ang": 2.019, "bond_order": 0.58, "charge": -0.88, "hydrogen_bonds_accepted": 1, "angle_from_the_leaving_atom": 84}, {"atoms": "Sn6–O9", "group": "OH", "length_ang": 2.041, "bond_order": 0.6, "charge": -0.97, "hydrogen_bonds_accepted": 0, "angle_from_the_leaving_atom": 173}, {"atoms": "Sn6–F10", "group": "FH", "length_ang": 3.096, "bond_order": 0.04, "charge": -0.61, "hydrogen_bonds_accepted": 1, "angle_from_the_leaving_atom": 74}, {"atoms": "Sn6–O11", "group": "OH", "length_ang": 2.007, "bond_order": 0.64, "charge": -0.95, "hydrogen_bonds_accepted": 0, "angle_from_the_leaving_atom": 86}, {"atoms": "Sn6–O13", "group": "OH", "length_ang": 2.007, "bond_order": 0.65, "charge": -0.95, "hydrogen_bonds_accepted": 0, "angle_from_the_leaving_atom": 87}], "other_changing_bonds": [{"atoms": "O4–H18", "length_ang": 1.262, "bond_order": 0.37}, {"atoms": "F10–H18", "length_ang": 1.094, "bond_order": 0.45}]}, {"point": "intermediate 1", "what": "an intermediate with the bond whole, and a new group other than water on the metal", "molecules": "Sn₂CH₁₃O₈F + H₂O", "free_energy_at_25_C_kJ_per_mol": {"ωB97M-V": -76.4, "PBE0-D3(BJ)": -59.9, "r²SCAN-D4": -84.7, "LC-ωPBE-D3(BJ)": -69.2, "ωB97M-V in C-PCM": -84.0}, "energy_without_thermal_terms_by_ωB97M-V_kJ_per_mol": -160.1, "centre": "Sn6", "centre's_charge": 1.99, "centre's_neighbours": [{"atoms": "Sn6–O5", "group": "OH(Sn), which leaves", "length_ang": 2.198, "bond_order": 0.34, "charge": -0.85, "hydrogen_bonds_accepted": 0}, {"atoms": "Sn6–O7", "group": "OH", "length_ang": 2.045, "bond_order": 0.55, "charge": -0.89, "hydrogen_bonds_accepted": 1, "angle_from_the_leaving_atom": 86}, {"atoms": "Sn6–O8", "group": "OH", "length_ang": 2.035, "bond_order": 0.58, "charge": -0.93, "hydrogen_bonds_accepted": 1, "angle_from_the_leaving_atom": 88}, {"atoms": "Sn6–O9", "group": "OH₂", "length_ang": 2.213, "bond_order": 0.34, "charge": -0.73, "hydrogen_bonds_accepted": 0, "angle_from_the_leaving_atom": 85}, {"atoms": "Sn6–F10", "group": "F", "length_ang": 2.016, "bond_order": 0.46, "charge": -0.69, "hydrogen_bonds_accepted": 0, "angle_from_the_leaving_atom": 171}, {"atoms": "Sn6–O12", "group": "OH", "length_ang": 2.025, "bond_order": 0.6, "charge": -0.97, "hydrogen_bonds_accepted": 0, "angle_from_the_leaving_atom": 92}]}, {"point": "saddle 2", "what": "Between the two ends of its descents, Sn6–O5 breaks.", "unstable_mode_per_cm": "102i", "that_mode_mostly_changes": ["O5–Sn6"], "free_energy_at_25_C_kJ_per_mol": {"ωB97M-V": -38.3, "PBE0-D3(BJ)": -26.5, "r²SCAN-D4": -46.6, "LC-ωPBE-D3(BJ)": -32.3, "ωB97M-V in C-PCM": -47.0}, "energy_without_thermal_terms_by_ωB97M-V_kJ_per_mol": -117.2, "centre": "Sn6", "centre's_charge": 2.01, "centre's_neighbours": [{"atoms": "Sn6–O5", "group": "OH(Sn), which leaves", "length_ang": 3.238, "bond_order": 0.04, "charge": -0.93, "hydrogen_bonds_accepted": 0}, {"atoms": "Sn6–O7", "group": "OH", "length_ang": 2.011, "bond_order": 0.62, "charge": -0.88, "hydrogen_bonds_accepted": 1, "angle_from_the_leaving_atom": 73}, {"atoms": "Sn6–O8", "group": "OH", "length_ang": 1.995, "bond_order": 0.67, "charge": -0.92, "hydrogen_bonds_accepted": 1, "angle_from_the_leaving_atom": 62}, {"atoms": "Sn6–O9", "group": "OH₂", "length_ang": 2.165, "bond_order": 0.38, "charge": -0.75, "hydrogen_bonds_accepted": 0, "angle_from_the_leaving_atom": 84}, {"atoms": "Sn6–F10", "group": "F", "length_ang": 2.016, "bond_order": 0.47, "charge": -0.68, "hydrogen_bonds_accepted": 0, "angle_from_the_leaving_atom": 92}, {"atoms": "Sn6–O12", "group": "OH", "length_ang": 1.995, "bond_order": 0.67, "charge": -0.94, "hydrogen_bonds_accepted": 0, "angle_from_the_leaving_atom": 170}]}, {"point": "the products' complex", "molecules": "SnH₇O₅F + SnCH₈O₄", "free_energy_at_25_C_kJ_per_mol": {"ωB97M-V": -65.0, "PBE0-D3(BJ)": -48.9, "r²SCAN-D4": -73.4, "LC-ωPBE-D3(BJ)": -61.3, "ωB97M-V in C-PCM": -69.1}, "energy_without_thermal_terms_by_ωB97M-V_kJ_per_mol": -137.3, "centre": "Sn6", "centre's_charge": 2.0, "centre's_neighbours": [{"atoms": "Sn6–O5", "group": "OH(Sn), which leaves", "length_ang": 4.137, "bond_order": 0, "charge": -0.87, "hydrogen_bonds_accepted": 1}, {"atoms": "Sn6–O7", "group": "OH", "length_ang": 2.04, "bond_order": 0.55, "charge": -0.89, "hydrogen_bonds_accepted": 1}, {"atoms": "Sn6–O8", "group": "OH", "length_ang": 2.026, "bond_order": 0.6, "charge": -0.96, "hydrogen_bonds_accepted": 0}, {"atoms": "Sn6–O9", "group": "OH₂", "length_ang": 2.185, "bond_order": 0.35, "charge": -0.72, "hydrogen_bonds_accepted": 0}, {"atoms": "Sn6–F10", "group": "F", "length_ang": 2.022, "bond_order": 0.45, "charge": -0.69, "hydrogen_bonds_accepted": 0}, {"atoms": "Sn6–O11", "group": "OH₂", "length_ang": 2.202, "bond_order": 0.33, "charge": -0.74, "hydrogen_bonds_accepted": 0}, {"atoms": "Sn6–O12", "group": "OH", "length_ang": 2.031, "bond_order": 0.6, "charge": -0.97, "hydrogen_bonds_accepted": 0}]}], "barrier": {"at_25_C_kJ_per_mol": {"ωB97M-V": 38.0, "PBE0-D3(BJ)": 36.6, "r²SCAN-D4": 38.1, "LC-ωPBE-D3(BJ)": 36.9, "ωB97M-V in C-PCM": 37.0}, "range_over_the_methods_kJ_per_mol": 1.5, "that_range_as_percent_of_ωB97M-V's_barrier": 4, "by_ωB97M-V_it_runs": "from intermediate 1 to saddle 2", "its_parts_by_ωB97M-V_kJ_per_mol": {"energy_in_a_vacuum": 4.5, "the_continuum": 38.4, "zero_point_energy": -3.8, "thermal_enthalpy": -0.7, "minus_T_times_entropy": -0.4}, "the_same_rise_by_the_structures'_B3LYP-D4_kJ_per_mol": 36.1}, "rates": [{"celsius": 25, "barrier_by_ωB97M-V_kJ_per_mol": 38.0, "log10_of_the_rate_per_second_with_1_mol_per_L_of_etchant": {"ωB97M-V": 6.1, "PBE0-D3(BJ)": 6.4, "r²SCAN-D4": 6.1, "LC-ωPBE-D3(BJ)": 6.3, "ωB97M-V in C-PCM": 6.3}}, {"celsius": 80, "barrier_by_ωB97M-V_kJ_per_mol": 38.3, "log10_of_the_rate_per_second_with_1_mol_per_L_of_etchant": {"ωB97M-V": 7.2, "PBE0-D3(BJ)": 7.6, "r²SCAN-D4": 7.2, "LC-ωPBE-D3(BJ)": 7.4, "ωB97M-V in C-PCM": 7.4}}], "another_path": {"mechanism": "binding first: the metal takes a new group, beside its waters or in place of one, and the bond breaks afterwards", "points": ["the reactants' complex", {"point": "saddle 3", "what": "Between the two ends of its descents, Sn6–F10 forms and H18 moves from F10 to O4.", "unstable_mode_per_cm": "56i", "that_mode_mostly_changes": ["Sn6–F10"], "free_energy_at_25_C_kJ_per_mol": {"ωB97M-V": -16.5, "PBE0-D3(BJ)": -7.5, "r²SCAN-D4": -25.3, "LC-ωPBE-D3(BJ)": -13.4, "ωB97M-V in C-PCM": -26.3}, "energy_without_thermal_terms_by_ωB97M-V_kJ_per_mol": -83.7, "centre": "Sn6", "centre's_charge": 1.95, "centre's_neighbours": [{"atoms": "Sn6–O5", "group": "O(Sn), which leaves", "length_ang": 1.977, "bond_order": 0.69, "charge": -1.03, "hydrogen_bonds_accepted": 0}, {"atoms": "Sn6–O7", "group": "OH", "length_ang": 2.032, "bond_order": 0.61, "charge": -0.96, "hydrogen_bonds_accepted": 0, "angle_from_the_leaving_atom": 94}, {"atoms": "Sn6–O8", "group": "OH₂", "length_ang": 2.241, "bond_order": 0.32, "charge": -0.73, "hydrogen_bonds_accepted": 0, "angle_from_the_leaving_atom": 91}, {"atoms": "Sn6–O9", "group": "OH", "length_ang": 2.002, "bond_order": 0.65, "charge": -0.94, "hydrogen_bonds_accepted": 0, "angle_from_the_leaving_atom": 139}, {"atoms": "Sn6–F10", "group": "FH", "length_ang": 3.277, "bond_order": 0.04, "charge": -0.61, "hydrogen_bonds_accepted": 0, "angle_from_the_leaving_atom": 70}, {"atoms": "Sn6–O11", "group": "OH", "length_ang": 2.02, "bond_order": 0.59, "charge": -0.9, "hydrogen_bonds_accepted": 1, "angle_from_the_leaving_atom": 109}], "other_changing_bonds": [{"atoms": "O4–H18", "length_ang": 1.339, "bond_order": 0.31}, {"atoms": "F10–H18", "length_ang": 1.045, "bond_order": 0.51}]}, {"point": "intermediate 2", "what": "an intermediate with the bond whole, and a new group other than water on the metal", "molecules": "Sn₂CH₁₃O₈F + H₂O", "free_energy_at_25_C_kJ_per_mol": {"ωB97M-V": -66.6, "PBE0-D3(BJ)": -51.4, "r²SCAN-D4": -76.8, "LC-ωPBE-D3(BJ)": -60.9, "ωB97M-V in C-PCM": -75.5}, "energy_without_thermal_terms_by_ωB97M-V_kJ_per_mol": -145.2, "centre": "Sn6", "centre's_charge": 1.96, "centre's_neighbours": [{"atoms": "Sn6–O5", "group": "O(Sn), which leaves", "length_ang": 2.031, "bond_order": 0.57, "charge": -1.05, "hydrogen_bonds_accepted": 0}, {"atoms": "Sn6–O7", "group": "OH₂", "length_ang": 2.274, "bond_order": 0.28, "charge": -0.73, "hydrogen_bonds_accepted": 0, "angle_from_the_leaving_atom": 90}, {"atoms": "Sn6–O8", "group": "OH", "length_ang": 2.042, "bond_order": 0.58, "charge": -0.98, "hydrogen_bonds_accepted": 0, "angle_from_the_leaving_atom": 174}, {"atoms": "Sn6–O9", "group": "OH", "length_ang": 2.067, "bond_order": 0.52, "charge": -0.91, "hydrogen_bonds_accepted": 1, "angle_from_the_leaving_atom": 91}, {"atoms": "Sn6–F10", "group": "F", "length_ang": 2.028, "bond_order": 0.44, "charge": -0.7, "hydrogen_bonds_accepted": 0, "angle_from_the_leaving_atom": 91}, {"atoms": "Sn6–O12", "group": "OH", "length_ang": 2.079, "bond_order": 0.5, "charge": -0.89, "hydrogen_bonds_accepted": 1, "angle_from_the_leaving_atom": 88}]}, {"point": "saddle 4", "what": "Between the two ends of its descents, H22 moves from O11 to O5 and H26 moves from O7 to O11.", "unstable_mode_per_cm": "580i", "that_mode_mostly_changes": ["O7–H26", "O11–H26", "O5–H22"], "free_energy_at_25_C_kJ_per_mol": {"ωB97M-V": -40.6, "PBE0-D3(BJ)": -32.2, "r²SCAN-D4": -59.7, "LC-ωPBE-D3(BJ)": -40.6, "ωB97M-V in C-PCM": -50.4}, "energy_without_thermal_terms_by_ωB97M-V_kJ_per_mol": -109.7, "centre": "Sn6", "centre's_charge": 1.98, "centre's_neighbours": [{"atoms": "Sn6–O5", "group": "O(Sn), which leaves", "length_ang": 2.07, "bond_order": 0.5, "charge": -0.99, "hydrogen_bonds_accepted": 1}, {"atoms": "Sn6–O7", "group": "OH", "length_ang": 2.11, "bond_order": 0.46, "charge": -0.85, "hydrogen_bonds_accepted": 1, "angle_from_the_leaving_atom": 89}, {"atoms": "Sn6–O8", "group": "OH", "length_ang": 2.045, "bond_order": 0.54, "charge": -0.9, "hydrogen_bonds_accepted": 1, "angle_from_the_leaving_atom": 89}, {"atoms": "Sn6–O9", "group": "OH", "length_ang": 2.029, "bond_order": 0.59, "charge": -0.96, "hydrogen_bonds_accepted": 0, "angle_from_the_leaving_atom": 93}, {"atoms": "Sn6–F10", "group": "F", "length_ang": 2.021, "bond_order": 0.46, "charge": -0.69, "hydrogen_bonds_accepted": 0, "angle_from_the_leaving_atom": 179}, {"atoms": "Sn6–O12", "group": "OH₂", "length_ang": 2.236, "bond_order": 0.32, "charge": -0.73, "hydrogen_bonds_accepted": 0, "angle_from_the_leaving_atom": 92}], "other_changing_bonds": [{"atoms": "O5–H22", "length_ang": 1.379, "bond_order": 0.28}, {"atoms": "O7–H26", "length_ang": 1.331, "bond_order": 0.32}, {"atoms": "O11–H22", "length_ang": 1.093, "bond_order": 0.55}, {"atoms": "O11–H26", "length_ang": 1.122, "bond_order": 0.51}]}, "intermediate 1", "saddle 2", "the products' complex"], "barrier_at_25_C_kJ_per_mol": {"ωB97M-V": 38.0, "PBE0-D3(BJ)": 33.4, "r²SCAN-D4": 38.1, "LC-ωPBE-D3(BJ)": 36.9, "ωB97M-V in C-PCM": 37.0}}, "net_reaction": {"about": "That bond's reaction with the neutral reagent, between separate molecules in the continuum with no explicit water, each at 1 mol/L but for water, which is pure. Against eight measured equilibria, ωB97M-V's net reactions are 28 kJ/mol (109%) too favourable for the four in which HF replaces a borate's OH, and 6 (47%) off on average for the rest. Against the NBS tables (Wagman et al., J. Phys. Chem. Ref. Data 11, Suppl. 2, 1982), ωB97M-V in SMD hydrates a lone HF 14 kJ/mol (43%) too weakly, and a water 4 kJ/mol (16%) too strongly, which by itself makes the side with HF too high.", "smiles": "F + [CH3][Sn]([OH])([OH])[O][Sn]([OH])([OH])[OH] >> [CH3][Sn]([OH])([OH])[OH] + [OH][Sn]([OH])([OH])[F]", "free_energy_at_25_C_kJ_per_mol": {"ωB97M-V": -31.3, "PBE0-D3(BJ)": -28.5, "r²SCAN-D4": -31.0, "LC-ωPBE-D3(BJ)": -32.2, "CCSD(T)": -22.8, "ωB97M-V in C-PCM": -22.8}, "energy_without_thermal_terms_by_ωB97M-V_kJ_per_mol": -9.3}, "other_saddles_or_held_points": {"about": "These are the structures' own B3LYP-D4 energies, with no thermal terms, above the reactants' complex. None is on the paths above.", "list": [{"between": ["intermediate 1", "an intermediate with the bond whole, and a new group other than water on the metal"], "is_a_saddle": true, "energy_kJ_per_mol": 32.0, "changing_bonds_ang": ["O–H 1.26", "O–H 1.55", "O–H 1.18", "O–H 1.03"]}]}, "starts_in_the_search": 10792, "series": ["Sn(OH)–OSn(OH)₂CH₃, with OH or CH₃ on the centre, in which what changes is the number of CH₃ groups on the centre", "Sn(OH)₃–OSn(OH)₂CH₃ with each etchant"], "structures_ang": {"the separate cluster": ["C 1.131 -0.032 -2.903", "Sn -0.026 0.594 -1.240", "O 0.807 1.828 0.129", "O -1.703 1.560 -1.751", "O -0.680 -0.876 -0.050", "Sn -0.523 -1.006 1.907", "O 0.363 0.633 2.590", "O 0.402 -2.670 2.458", "O -2.261 -1.334 2.800", "H 0.543 -0.776 -3.456", "H 2.060 -0.470 -2.515", "H 1.336 0.851 -3.522", "H 1.737 2.027 -0.071", "H -2.238 1.785 -0.972", "H 0.610 1.175 1.798", "H 1.297 -2.720 2.083", "H -2.856 -0.569 2.715"], "the reactants' complex": ["C 2.389 2.616 1.209", "Sn 1.310 0.947 0.481", "O 2.107 -0.874 0.091", "O 1.678 1.280 -1.736", "O -0.620 0.880 0.109", "Sn -1.591 -0.462 -1.043", "O -2.624 -1.989 -1.877", "O -0.230 -2.087 -0.208", "O -0.258 -0.164 -2.595", "F -0.809 -1.815 2.306", "O -3.063 0.809 -1.608", "O -2.688 -0.890 0.896", "O 0.921 0.001 2.482", "H 2.328 3.413 0.458", "H 3.428 2.295 1.361", "H 1.930 2.924 2.157", "H 2.675 -0.848 -0.696", "H 1.559 2.198 -2.032", "H -2.156 -2.827 -1.739", "H 0.723 -1.777 -0.223", "H -0.074 -0.967 -3.107", "H -2.903 1.693 -1.244", "H -3.383 -1.561 0.792", "H 0.953 0.721 -2.201", "H -2.032 -1.257 1.577", "H 0.207 -0.732 2.452", "H 0.641 0.633 3.165", "H -0.418 -2.161 0.772"], "saddle 1": ["C -1.602 0.152 3.209", "Sn -0.388 0.393 1.471", "O -1.515 -1.291 0.464", "O -1.504 1.679 0.247", "O 0.919 0.075 -0.157", "Sn 0.952 -0.312 -2.280", "O -0.951 -0.918 -1.984", "O 1.026 1.795 1.939", "O 0.719 -0.683 -4.274", "F -0.709 2.272 -1.891", "O 2.313 -1.727 -1.864", "O 0.948 -1.392 2.240", "O 1.859 1.465 -2.496", "H -1.103 0.652 4.050", "H -2.576 0.619 3.007", "H -1.722 -0.920 3.409", "H -1.245 -2.172 0.771", "H -1.084 1.990 -0.902", "H 1.725 0.574 0.058", "H 0.921 2.095 2.855", "H 1.410 -0.233 -4.786", "H -2.441 1.436 0.190", "H -1.306 -1.388 -2.755", "H 2.568 -2.192 -2.678", "H 1.164 -1.357 3.188", "H 1.799 -1.475 1.777", "H 1.181 2.130 -2.268", "H -1.358 -1.266 -0.541"], "intermediate 1": ["C -3.055 -0.233 -2.033", "Sn -1.419 0.441 -0.858", "O -0.261 1.653 -2.040", "O -1.255 1.823 0.600", "O 0.224 -0.790 -0.490", "Sn 1.586 -0.836 1.235", "O -0.103 -1.040 2.369", "O 3.086 -0.342 -0.049", "O 1.262 1.351 1.323", "F 2.741 -0.592 2.870", "O 2.246 2.070 -1.049", "O 1.899 -2.824 1.008", "O -2.235 -0.804 0.932", "H -3.977 0.129 -1.558", "H -3.023 -1.330 -2.039", "H -2.939 0.177 -3.044", "H -0.340 1.431 -2.980", "H -1.891 1.666 1.316", "H -0.090 -0.462 3.148", "H 3.484 -1.137 -0.437", "H 0.291 1.582 1.212", "H 2.666 1.183 -0.980", "H 1.373 1.908 -1.494", "H 1.686 1.777 0.518", "H 1.276 -3.334 1.550", "H -2.551 -1.687 0.679", "H -1.461 -0.948 1.576", "H 0.781 -0.832 -1.287"], "saddle 2": ["C -3.241 0.156 -2.150", "Sn -1.411 0.282 -1.080", "O -0.223 1.735 -1.942", "O -1.271 1.381 0.632", "O -0.046 -1.189 -1.190", "Sn 1.785 -1.042 1.476", "O -0.074 -1.541 2.059", "O 2.652 -0.707 -0.289", "O 1.088 1.006 1.550", "F 2.286 -2.989 1.325", "O 2.085 2.042 -0.662", "O 2.959 -0.625 3.034", "O -2.261 -1.229 0.555", "H -4.006 0.688 -1.569", "H -3.504 -0.904 -2.258", "H -3.101 0.629 -3.131", "H -0.076 1.560 -2.885", "H -1.962 1.134 1.266", "H -0.077 -2.463 2.367", "H 2.653 0.251 -0.503", "H 0.103 1.125 1.289", "H 2.488 2.907 -0.827", "H 1.239 1.999 -1.201", "H 1.556 1.548 0.848", "H 3.485 -1.401 3.288", "H -2.515 -2.089 0.184", "H -1.470 -1.407 1.144", "H 0.860 -0.858 -1.329"], "the products' complex": ["C -3.596 1.129 -1.806", "Sn -1.510 0.993 -1.439", "O -0.716 2.002 -3.033", "O -0.460 2.123 -0.108", "O -0.422 -0.692 -1.786", "Sn 1.909 -0.759 1.631", "O 0.016 -0.201 2.145", "O 3.682 -0.981 0.675", "O 1.810 1.033 0.384", "F 2.704 0.377 3.102", "O 0.947 -1.889 0.005", "O 1.914 -2.501 2.677", "O -1.991 -0.192 0.511", "H -4.031 1.790 -1.044", "H -4.024 0.121 -1.728", "H -3.742 1.544 -2.812", "H 0.237 2.149 -2.933", "H -0.902 2.178 0.755", "H -0.235 -0.624 2.981", "H 4.112 -1.796 0.980", "H 0.898 1.466 0.197", "H 1.581 -2.442 -0.482", "H 0.407 -1.374 -0.705", "H 2.274 0.961 -0.466", "H 2.542 -2.453 3.415", "H -2.287 -1.102 0.349", "H -1.201 -0.252 1.147", "H 0.085 -0.608 -2.611"], "saddle 3": ["C -1.967 1.166 2.861", "Sn -1.181 0.172 1.160", "O -0.974 -1.824 0.828", "O -2.854 0.142 -0.117", "O -0.091 1.084 -0.225", "Sn 0.829 0.469 -1.862", "O 1.304 2.342 -2.488", "O 0.222 -1.651 -1.463", "O 0.375 -0.131 -3.718", "F -2.397 0.685 -2.393", "O 2.665 -0.213 -1.366", "O 0.787 -0.157 2.380", "O 2.627 -1.445 1.017", "H -2.212 0.401 3.610", "H -1.197 1.848 3.244", "H -2.866 1.713 2.550", "H -0.417 -2.263 1.491", "H -2.606 0.429 -1.402", "H 1.309 2.958 -1.738", "H -0.238 -1.828 -0.574", "H 0.389 0.632 -4.319", "H -3.381 -0.670 -0.049", "H -0.356 -2.009 -2.158", "H 3.316 0.508 -1.406", "H 1.166 0.671 2.716", "H 1.526 -0.624 1.877", "H 2.709 -0.989 0.135", "H 3.512 -1.419 1.409"], "intermediate 2": ["C 3.019 2.170 0.488", "Sn 1.369 0.937 -0.001", "O 1.083 0.087 -1.824", "O 0.020 2.586 -0.759", "O -0.086 0.270 1.124", "Sn -1.974 -0.295 0.633", "O -1.223 -1.070 -1.369", "O -3.834 -0.765 -0.066", "O -1.602 -2.237 1.235", "F -2.644 0.262 2.464", "O 0.853 -3.028 0.595", "O -2.242 1.594 -0.193", "O 2.439 -0.968 0.537", "H 2.764 3.206 0.233", "H 3.878 1.816 -0.097", "H 3.209 2.060 1.564", "H 0.979 0.756 -2.520", "H 0.135 3.437 -0.304", "H -1.862 -0.905 -2.081", "H -4.041 -1.686 0.156", "H -1.723 -2.321 2.193", "H -0.077 -2.734 0.837", "H -0.348 -0.660 -1.663", "H -0.952 2.274 -0.580", "H -2.956 1.616 -0.847", "H 1.833 -1.786 0.536", "H 0.772 -3.429 -0.284", "H 3.213 -1.188 -0.007"], "saddle 4": ["C -1.644 -0.391 3.153", "Sn -1.029 -0.858 1.175", "O 1.243 -0.601 1.987", "O -2.820 -1.302 0.292", "O -0.452 0.480 -0.201", "Sn 0.982 0.339 -1.688", "O 1.230 2.432 -1.586", "O 2.411 0.058 -0.252", "O -0.392 0.383 -3.181", "F 2.393 0.157 -3.124", "O -0.463 2.904 0.083", "O 0.834 -1.891 -1.741", "O -0.177 -2.600 0.534", "H -1.273 0.614 3.395", "H -2.740 -0.425 3.186", "H -1.205 -1.135 3.830", "H 1.789 -0.354 1.174", "H -2.720 -1.461 -0.659", "H 1.094 2.855 -2.449", "H 3.151 -0.479 -0.574", "H -1.278 0.450 -2.792", "H -0.606 1.821 0.080", "H 0.572 -2.852 1.098", "H 1.337 0.139 2.607", "H 0.445 -2.269 -0.878", "H 0.319 2.874 -0.722", "H -1.264 3.314 -0.283", "H 0.262 -2.201 -2.464"]}, "run_times": ["search by a learned potential (OrbMol-v2) plus a model of solvation (28 atoms): 773 s on 32 vCPUs (AMD EPYC).", "convergence of saddles, with the descents to their ends, by B3LYP-D4 in C-PCM water, in PySCF, 9 runs (28 atoms): 487 to 1,426 s each on 16 vCPUs (AMD EPYC, Intel Xeon).", "relaxation of the lowest candidates by B3LYP-D4 in C-PCM water, in PySCF, 6 runs (28 atoms): 302 to 661 s each on 16 vCPUs (AMD EPYC, Intel Xeon).", "search by a learned potential (OrbMol-v2) plus a model of solvation, 6 runs (11 to 28 atoms): 76 to 1,588 s each on 16 vCPUs (AMD EPYC, Intel Xeon).", "vibrations by B3LYP-D4 in C-PCM water, in PySCF, 10 runs (28 atoms): 714 to 1,260 s each on 32 vCPUs (AMD EPYC, Intel Xeon).", "def2-TZVPD single points in PySCF, in four functionals in SMD water, and in ωB97M-V also in C-PCM and a vacuum, 13 runs (28 atoms): 639 to 1,138 s each on 8 vCPUs (AMD EPYC, Intel Xeon).", "relaxation of the lowest candidates by B3LYP-D4 in C-PCM water, in PySCF (17 atoms): 384 s on 8 vCPUs (AMD EPYC).", "vibrations by B3LYP-D4 in C-PCM water, in PySCF (17 atoms): 332 s on 16 vCPUs (AMD EPYC).", "relaxation of the lowest candidates by B3LYP-D4 in C-PCM water, in PySCF, 8 runs (2 to 11 atoms): 12 to 130 s each on 4 vCPUs (AMD EPYC, Intel Xeon).", "vibrations by B3LYP-D4 in C-PCM water, in PySCF, 5 runs (2 to 11 atoms): 7 to 174 s each on 4 vCPUs (AMD EPYC, Intel Xeon).", "def2-TZVPD single points in PySCF, in four functionals in SMD water, and in ωB97M-V also in C-PCM and a vacuum, 6 runs (2 to 17 atoms): 11 to 413 s each on 4 vCPUs (AMD EPYC, Intel Xeon).", "search by a learned potential (OrbMol-v2) plus a model of solvation, 2 runs (2 to 8 atoms): 11 to 213 s each on 4 vCPUs (AMD EPYC)."]}